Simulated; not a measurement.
{"film": "amorphous In–Ga oxide (In:Ga = 3:1)", "defect": "one added Cl", "series": "Added Cl atoms in amorphous In–Ga oxide (In:Ga = 3:1), from site to site", "method": "Plane-wave PAW DFT in our DFT code, at the one k-point (¼, ¼, ¼) and at the film's own fixed lattice. r²SCAN found the structures, with the middle of a smooth cutoff at 330 eV in the searches and then at 540 eV. HSE06, DD-PBE0 and HISS are single points at those structures, at 510 eV. DD-PBE0 has 1/ε∞ = 0.255 of exact exchange, by the film's calculated ε∞, and HISS is a double range-separated hybrid. An even number of electrons was relaxed without spin, and then tested for a lower magnetic state in r²SCAN, but not in the hybrids. \"HSE06, relaxed\" is no single point, but has each structure converged again in HSE06. At each charge DFT relaxed starting structures about the site. Where a first round of those gave a form of the wanted sort, with an even number of electrons, a learned potential proposed more. The lowest form of that sort was taken, which needn't be the lowest in the cell. Where hops were searched, it then settled, step by step, into any lower minimum that it reaches with its charge kept, either over less than 0.2 eV or, if that minimum is no hop away, by a way no higher than its lowest hop. The film wasn't annealed about it. Only the ion Cl⁻ was searched, between the film's atoms or in the place of an O that it pushes out. The first starts lay within about 3.5 Å of the chosen O, and were followed wherever they relaxed to. A formation energy has the Fermi level at the same method's conduction edge, counts Cl from ½Cl₂ at rest, and has Kumagai and Oba's correction for a charge's images. The edges are from a 2×2×2 mesh through Γ. Electrons that spread over more than a quarter of the atoms are the band's, and give no value. Atoms' charges and spins, lengths and harmonic wavenumbers are r²SCAN's, the last with all but the defect's own atoms held. A free energy adds the ideal gases, those atoms' modes and an O₂'s spin states, less the chosen O's three modes for each O of the film that those atoms include or replace, and no other change in the film's vibrations or edges. To see whether the glass itself had relaxed, each of r²SCAN's forms was undone and relaxed, which can miss a gain. A form one hop away wasn't, and may include one. It's the end of a hop that was recorded, and others may end lower. In, Ga and Zn count as bonded to O, F or N within 2.65, 2.35 and 2.5 Å, and to Cl within 0.35 more. Two anions are bonded within 2.1 Å, or 2.3 with Cl. A metal's count of O leaves out an added O₂. Its bond to O is broken or made if it passes that length by 0.15 Å on both sides. Coordinates are in Å from the middle of the defect's anions, or from the O that has most of a lone hole, as are a form's distances to the chosen site and to other forms. The film's change leaves out any atom that is added or taken out, with its bonds.", "film's_making": "The film is modelled by 8 cubic, periodic and stoichiometric cells of 180 atoms, with no surface and no hydrogen of their own. A learned potential cooled each from a melt, at 10 K/ps from 1,900 to 700 K, at no pressure. r²SCAN relaxed the cells to zero pressure, though a cube keeps a shear stress of about 1 GPa, and aged them: it put a vacancy (neutral, and +2) or a proton at each O, or a hydride beside each metal atom, relaxed, undid that and relaxed again, and kept any form that was over 0.04 eV lower with no O–O or metal–metal bond. A wider search can still find lower ones. A sputtered or ALD film isn't made so, and its structure may differ.", "known_errors": "At 30 sites of ten such defects in three compositions, r²SCAN's search was repeated with up to twice the starts and other random shakes. Of their 55 forms, 51 kept their energy within 0.05 eV. The other four differed by 0.3 to 0.5 eV (20 to 35% of r²SCAN's mean gap), two each way, so a search can miss a lower form. In cells four times as large, relaxed again in r²SCAN at the lower cutoff and with no new search, 55 formation energies moved by 0.13 eV, and 39 levels by 0.12 (root mean squares; both about 9% of that gap). Those of charged added O, of two holes and of two trapped electrons moved by up to 0.5. At the same structures, 16 r²SCAN levels differed in VASP by 0.04 eV, and 47 formation energies by 0.08 (root mean squares; 3 and 6% of that gap).", "lab_check": "No energy or level of this defect in an amorphous film was compared with a measurement, so those and their trends with composition are unchecked. In crystals, the enthalpies of making ZnCl₂, GaCl₃ and InCl₃ from their metals' oxides and Cl₂, with O₂ given off, were compared with measured ones, at 298 K and with r²SCAN's harmonic modes. HSE06's were 0.06 eV off for each Cl (a root mean square; 25% of these small enthalpies), within our bar of 0.2 eV, r²SCAN's 28%, DD-PBE0's 24% and HISS's 9%. HSE06's changes between metals were off by 12% of the measured changes, within our bar of 50%. None has dispersion, which would lower these open crystals, so errors may cancel there. HSE06's gap of amorphous InGaZnO₄ is 21% under measured ones, and DD-PBE0's and HISS's are 8 to 9% over.", "cell": {"atoms": "In54 Ga18 O108", "side_Å": 13.21, "film's_density_g/cm³": 6.51}, "site": "cell 5, site 89, an O that was chosen at random, apart from its cell's others, though its defect then led to a lower form of the cell", "cell's_gap_eV": {"r²SCAN": 1.37, "HSE06": 2.33, "DD-PBE0": 3.07, "HISS": 3.27, "HSE06, relaxed": 2.39}, "calculated_static_permittivity_in_the_correction": 15.0, "charges": [{"charge": "−1", "starting_structures": "54", "it_is": "a chloride ion", "its_anions": [{"atom": "Cl", "its_metals_(and_how_many_O_each_has)": "In at 2.67 Å (5 O), In at 2.80 Å (5 O)", "Bader_charge_e": -0.7}], "from_the_chosen_site_Å": 6.63, "film's_change": {"furthest_move": "O by 1.57 Å", "move_over_0.5_Å": "2 O, 2 In and 2 Ga", "bonds_broken": "6 In–O and 1 Ga–O", "bonds_made": "4 In–O and 4 Ga–O"}, "atoms_within_3.5_Å_xyz": "Cl 0.00 0.00 0.00; In 1.66 -0.24 -2.08; O 0.38 -1.94 -1.89; Ga 1.11 -0.10 2.56; In 1.21 -2.53 0.03; O 0.42 2.85 -0.48; O 1.91 -1.51 1.68; O 1.18 1.69 2.13; O -2.30 1.58 1.29; O -2.48 -1.32 1.29; In 2.31 2.09 0.29; In -0.59 2.86 1.43; O 0.20 0.96 -3.16; O -0.50 -0.54 3.28; In -2.25 -2.51 -0.45; In -1.76 0.01 -2.92; O -1.95 1.95 -2.13", "its_own_atoms'_wavenumbers_cm⁻¹": [253, 183, 158], "of_which_the_images'_correction_in_r²SCAN_eV": 0.08, "to_add_for_a_free_energy_eV": {"against": "1 bar of Cl₂"}}], "notes": ["Adding this defect and undoing it lowered the cell by 0.15 eV in r²SCAN, so the search began again from the lower cell, in which the chosen O may have moved, and all values are counted from that.", "At charge −1, this is the form into which it settled while its hops were searched, 0.30 eV under the first search's lowest in r²SCAN.", "At charge −1, the film doesn't go back once the defect is undone, but in r²SCAN stays 0.35 eV over where it began."], "note_on_the_runs": "A run of rough relaxations has up to four, with the time of all and the steps of the longest.", "run_times": ["rough r²SCAN relaxations of a search, in our DFT code, 54 runs (180 to 181 atoms): 68 to 3,093 s each on 4 vCPUs (AMD EPYC, Intel Xeon).", "relaxations with a learned potential, and not DFT, 3 runs (181 atoms): 8 to 10 s each on one shared H100.", "r²SCAN relaxation and single point, in our DFT code, 6 runs (180 to 181 atoms): 207 to 646 s each on 8 vCPUs (AMD EPYC, Intel Xeon).", "single points in HSE06, DD-PBE0, HISS, with the search for lower states, in our DFT code, 3 runs (180 to 181 atoms): 41 to 54 s each on one H100.", "HSE06 relaxation and single point, in our DFT code, 3 runs (180 to 181 atoms): 23 to 36 s each on one H100.", "r²SCAN force constants by finite differences, in our DFT code, 4 runs (180 to 181 atoms): 197 to 617 s each on 8 vCPUs (AMD EPYC, Intel Xeon).", "the molecule Cl₂ in each method, with its modes, in our DFT code (2 atoms): 215 s on 8 vCPUs (AMD EPYC 9755).", "rough r²SCAN relaxations of a search, in our DFT code (180 atoms): 80 s on 8 vCPUs (AMD EPYC).", "single points in r²SCAN, HSE06, DD-PBE0, HISS, with the search for lower states, in our DFT code (180 atoms): 140 s on one H100.", "single points in HSE06, with the search for lower states, in our DFT code (180 atoms): 44 s on one H100.", "r²SCAN relaxation and single point, in our DFT code (180 atoms): 12 s on one H200."]}